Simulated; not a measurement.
{"formula": "CsNpAu2Sb2", "space_group": "P-3m1", "property": "band gap", "method": {"name": "HSE06, without phonons or spin–orbit coupling", "program": "dft", "known_error": "In our tests HSE06 closed several narrow gaps, of up to 0.3 eV, and an optical one of 0.75 eV. A zero can also be false where the real crystal has a lower symmetry."}, "notes": ["The run keeps the crystal's symmetry, so it could miss a gap that needs orbitals or charges to order.", "The remaining notes are on the crystal's structure and ground state.", "A partly filled 5f shell has several states in r²SCAN, and a calculation can end in one that is up to 0.1 eV per atom above the lowest, with another gap and another ranking of the magnetic orders. In our tests, r²SCAN's volumes for metals with moments on uranium, plutonium or americium ran from 6% too small to 15% too large.", "The ground state's moments on neptunium are the spins alone, without the orbital moments that spin–orbit coupling brings. The real moments on neptunium, and their order, may be quite different, and in many such metals they vanish.", "DFT can miss strong correlation in the 5f bands of neptunium, so the real states at the Fermi level may be quite different.", "r²SCAN+rVV10 can give a metal moments that are too large, or that the real one lacks, and can choose the wrong order."], "caution": "The crystal's structure or ground state is in some doubt; see the notes after the results.", "values": {"band_gap_eV": 0.0}, "structure": {"cell": {"a": 4.667, "c": 9.732}, "sites": [["Cs", "1a", 0, 0, 0], ["Np", "1b", 0, 0, 0.5], ["Au", "2d", "1/3", "2/3", 0.3225], ["Sb", "2d", "1/3", "2/3", 0.7125]], "relaxed_in": "r²SCAN+rVV10", "starting_structure": "a calculated one from the Alexandria database"}, "ground_state": {"method": "r²SCAN+rVV10", "program": "dft", "energy_above_hull_meV_per_atom": 0, "band_gap_eV": 0.0, "band_gap_with_spin_orbit_eV": 0.0, "magnetic_order": "ferromagnetic", "kind_of_order_is_decided_in_this_method": false}, "notes_on_the_results": {"notes": ["Neither spin has a gap at the Fermi level in HSE06.", "The remaining notes are on the crystal's structure and ground state.", "The magnetic order is undecided, since the lowest states are too close to rank with confidence.", "Spin–orbit coupling takes the ground state's density of states at the Fermi level from 0.13 to 0.07 per eV per atom."]}, "run_times": {"this_property": ["HSE06 single point with band energies, 2 runs (6 atoms, 108 k-points, bands at 3 k-points, spin-polarised): 2.3 to 3.1 min each on 16 vCPUs (Intel Xeon).", "PBEsol+U single point, 3 runs (6 atoms, 18 k-points, spin-polarised): 9 to 11 s each on 4 vCPUs (Intel Xeon), summing to 30 s.", "PBEsol+U search for the lowest filling of the orbitals (6 atoms, 18 k-points, spin-polarised, light settings): 5 s on 4 vCPUs (AMD EPYC).", "Together these used 89 vCPU-minutes."]}}